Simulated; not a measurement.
{"formula": "Ti2CrRh", "space_group": "P4/mmm", "property": "surface energy and work function", "of": {"face": "(1 0 0)", "terminations": ["CrRh, with 2 Ti at 1.52 Å beneath it as cut", "2 Ti, with CrRh at 1.52 Å beneath it as cut"]}, "method": {"name": "r²SCAN on a slab", "program": "dft", "known_error": "In our r²SCAN tests on four faces of Fe and Ni, work functions were 0.25 to 1.0 eV too low, and Fe's mean surface energy matched measurement; other magnets' are untested."}, "notes": ["The slab was started in the crystal's magnetic order, and no other was tried at the face.", "The surface stress is rough: in our test on one face of a metal, it went from 0.8 to 1.9 N/m with the mesh and the thickness.", "The moments are sizes, for each element's outermost atoms, however deep those lie. Each is within a sphere whose radius is about 0.4 of its atom's shortest bond, so a change in that bond at the face changes the value by that alone.", "The slab's two sides differ, so its energy and stress are their means, and any pair of numbers is in the order of the terminations.", "The slab is bare and stoichiometric. A learned potential (PET-OMat) chose its cut and starting positions, from which r²SCAN relaxed it, with its middle held. A reconstruction may have been missed, and no other thickness was tried.", "The remaining notes are on the crystal's structure and ground state.", "r²SCAN puts the magnetic metals Cr, Fe and Co too low in energy beside many of their compounds, so one that has been made can seem unstable, most of all where that element is among its competing phases.", "r²SCAN can give a metal moments that are too large, or that the real one lacks, and can choose the wrong order."], "caution": "The crystal's structure or ground state is in some doubt; see the notes after the results.", "values": {"mean_surface_energy_J_per_m2": 2.47, "work_function_eV": [4.0, 3.68], "mean_tensile_surface_stress_averaged_over_directions_N_per_m": 2.1, "outer_atoms_move_out_from_slab_middle_A": [{"Cr": 0.13, "Rh": -0.18}, {"Ti": -0.09}], "moment_within_spheres_of_topmost_atoms_μB": [{"Cr": 3.5, "Ti": 0.38}, {"Cr": 1.11, "Ti": 0.7}], "their_moment_within_spheres_in_the_crystal_μB": [{"Cr": 1.62, "Ti": 0.35}, {"Cr": 1.62, "Ti": 0.35}]}, "structure": {"cell": {"a": 3.041, "c": 6.212}, "sites": [["Ti", "2g", 0, 0, 0.2431], ["Cr", "1c", 0.5, 0.5, 0], ["Rh", "1d", 0.5, 0.5, 0.5]], "relaxed_in": "r²SCAN", "starting_structure": "a calculated one from the Open Quantum Materials Database", "slab": {"atoms": 16, "thickness_A": 12.2, "surface_cell": {"a": 3.04, "b": 6.21, "gamma": 90.0}}}, "ground_state": {"method": "r²SCAN", "program": "dft", "energy_above_hull_meV_per_atom": 30, "magnetic_order": "ferromagnetic", "kind_of_order_is_decided_in_this_method": false}, "notes_on_the_results": {"notes": ["The cut breaks 21.2 Ti–Cr (2.63 Å), 21.2 Ti–Rh (2.68 Å), 10.6 Ti–Ti (3.04 Å), 5.3 Cr–Cr (3.04 Å) and 5.3 Rh–Rh (3.04 Å) bonds per nm², for the two new faces together.", "Another cut of this face gives 2.5 J/m².", "The remaining notes are on the crystal's structure and ground state.", "Learned potentials relaxed some other structures of this formula and put them higher, and DFT didn't calculate them, so one may still be lower.", "The magnetic order is undecided, since the lowest states are too close to rank with confidence."]}, "run_times": {"this_property": ["The learned potential PET-OMat, first guess at the structure, which DFT may not use (4 atoms): 13 s on 4 vCPUs (AMD EPYC).", "The learned potential PET-OMat, screening and relaxations of candidate slabs, 3 runs (at most 96 atoms): from 27 s (1 face) to 84 s (14 faces) on 16 vCPUs, summing to 2.4 min.", "r²SCAN relaxation in a fixed cell, 3 runs (spin-polarised, cell with vacuum): from 42 s (12 atoms, 144 k-points, 4 steps) to 3.3 min (24 atoms, 72 k-points, 5 steps) on 4 vCPUs, summing to 6.0 min.", "r²SCAN single point, 6 runs (spin-polarised): from 15 s (4 atoms, 3,564 k-points) to 5.8 min (24 atoms, 162 k-points, cell with vacuum) on 4 vCPUs, summing to 12 min.", "r²SCAN single point (12 atoms, 324 k-points, spin-polarised, cell with vacuum): 38 s on 16 vCPUs (AMD EPYC).", "r²SCAN relaxation in a fixed cell, 2 runs (spin-polarised, cell with vacuum, 5 steps): 89 s (32 atoms, 36 k-points) and 1.8 min (16 atoms, 72 k-points) on 16 vCPUs.", "r²SCAN single point, 2 runs (spin-polarised, cell with vacuum): 61 s (16 atoms, 162 k-points) and 97 s (32 atoms, 90 k-points) on 16 vCPUs.", "r²SCAN single point (4 atoms, 3,564 k-points, spin-polarised): 52 s on 4 vCPUs (Intel Xeon).", "Together these used 3.7 vCPU-hours.", "These runs were for 5 cuts of its faces together."]}}